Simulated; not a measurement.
{"series": "In in place of B at the dislocations of BAs", "what_changes": "the dislocation", "about": "These values are gathered from the members' own records, and the series may have further members that aren't given here. A pair of members is compared in the methods that have both. The methods disagree on it if two put it in opposite orders, each by more than any stated margin, and it's otherwise too close to tell if one is within that margin. Signs are counted likewise. A percentage is null where the mean size is within the margin. Agreement between methods doesn't show that they're right.", "quantities": [{"quantity": "the binding energy at the best place found, with the Fermi level at mid-gap unless a note says otherwise, in eV (positive for attraction)", "methods_and_checks": ["Plane-wave PAW DFT, on periodic arrays of dislocations 1 to 4 nm apart. r²SCAN relaxed the structures, and the other methods are single points. This kind of calculation missed its small check against measurements. In Si, r²SCAN binds neutral O 44% and neutral B 90% more strongly than measured, and neutral Au 53% more weakly, though measurements average over sites. A weaker check of sites, mostly against images of nitride alloys, passed with 9 of 10: in eight cases in GaN, AlN and diamond (four from one experiment) r²SCAN puts the solute on the observed side of the core, as its size alone would, and in GaN it picks the dislocation that gathers more Al, but not the one that gathers more Mg. Binding energies in other hosts, and the charge levels, are unchecked."], "members": [{"member": "90° Shockley partial (As core; double period)", "note": "Its Fermi level is 15% of the way up the gap.", "r²SCAN": 1.91, "HSE06": 1.93, "dielectric-dependent r²SCAN hybrid": 1.94}, {"member": "90° Shockley partial (B core; double period)", "note": "In r²SCAN the clean cell would itself take up charge at that Fermi level, so the neutral line isn't the true reference there.", "r²SCAN": 1.48, "HSE06": 1.49, "dielectric-dependent r²SCAN hybrid": 1.51}, {"member": "30° Shockley partial (As core)", "note": "In r²SCAN the clean cell would itself take up charge at that Fermi level, so the neutral line isn't the true reference there.", "r²SCAN": 1.28, "HSE06": 1.29, "dielectric-dependent r²SCAN hybrid": 1.29}, {"member": "30° Shockley partial (B core)", "note": "In r²SCAN the clean cell would itself take up charge at that Fermi level, so the neutral line isn't the true reference there.", "r²SCAN": 1.13, "HSE06": 1.14, "dielectric-dependent r²SCAN hybrid": 1.15}], "agreement": {"margin": 0.03, "all methods": {"on_each_member's_sign": {"agree": 4, "disagree": 0}, "on_each_pair's_order": {"agree": 6, "disagree": 0}}, "HSE06 against r²SCAN": {"on_each_member's_sign": {"agree": 4, "disagree": 0}, "on_each_pair's_order": {"agree": 6, "disagree": 0}, "mean_difference": 0.0125, "mean_absolute_difference_as_percent_of_the_mean_size": 0.9, "mean_absolute_difference_in_changes_between_members_as_percent_of_their_mean_size": 1.2}, "dielectric-dependent r²SCAN hybrid against r²SCAN": {"on_each_member's_sign": {"agree": 4, "disagree": 0}, "on_each_pair's_order": {"agree": 6, "disagree": 0}, "mean_difference": 0.0225, "mean_absolute_difference_as_percent_of_the_mean_size": 1.6, "mean_absolute_difference_in_changes_between_members_as_percent_of_their_mean_size": 2.8}}}]}